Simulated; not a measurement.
{"molecule": "GaBr3", "what": "The cross section and rate for the ionisation of gallium tribromide by electrons, with its polarisability, in the gas", "formula": "Br3Ga", "about": "Each species is calculated as one molecule in vacuum, in its lowest form found. Molecules are chosen to fill series, and some have never been made.", "series": ["The ions of MBr3, in the gas", "The ions of GaBr2X, in the gas", "The ions of GaX3, in the gas", "The ions of GaH₃₋ₙBrₙ, in the gas", "The ions of GaMe₃₋ₙBrₙ, in the gas", "The ions of GaF₃₋ₙBrₙ, in the gas", "The ions of GaCl₃₋ₙBrₙ, in the gas", "The ions of GaBrₙ, in the gas", "The ions of GaBr₃₋ₙIₙ, in the gas"], "method": {"structure": "The lowest form found of the neutral, a singlet, from starts that the learned potential OrbMol-v2 proposed. It was relaxed in ωB97X-D3(BJ), in PySCF.", "cross_section": "The binary-encounter-Bethe (BEB) model of Kim and Rudd (Phys. Rev. A 50, 3954), a formula with no fitted constant, on the binding and kinetic energies of Hartree–Fock orbitals from PySCF 2.15.1. Those are in def2-TZVP. The level with the largest share (94%) of the orbital that ωB97X-D3(BJ)'s ion lacks is moved to ωB97M-V's vertical ionisation energy, as is any that lies above that, and the others keep Hartree–Fock's energies, which are often too deep. The rates depend strongly on those levels, so they're rougher than the peak. It's the total over all the ions that a collision gives, but leaves out excitation followed by autoionisation. Orbitals of like energies are listed together. Atoms beyond Ne have that basis uncontracted, and SBKJC core potentials, after Huo and Kim (Chem. Phys. Lett. 319, 576). Ionisation from those cores is left out.", "on_G₀W₀'s_levels": "The same sum, on ωB97X-D3(BJ)'s orbitals in that basis, with their binding energies from PySCF's G₀W₀ (density-fitted, by analytic continuation), and with no level moved. Each estimates a band of the photoelectron spectrum, without spin–orbit coupling, though beyond about 20 eV a real band often breaks up into satellites. Levels that DFT puts deeper than 40 eV only keep DFT's energies, and are marked so. A level's make-up is Löwdin's, in the free atoms' orbitals.", "dipole_and_polarisability": "ωB97M-V without its VV10 term, in PySCF, with all electrons in x2c-TZVPPall and diffuse functions. The polarisability is the electronic part alone, from the dipole in small static fields."}, "checks_against_measurements": ["On 13 measured peak cross sections of main-group molecules (etchants, CO2 and halides of Si, Ga, Ge and Sn), BEB on Hartree–Fock's levels is off by a mean of 1.54 Å² (20.6%), and it misses the limits that were set beforehand (20% in values, 50% in their differences, and 85% of those with the right sign). Its mean signed error is -9.8%, and its largest is 3.71 Å². Its differences between related molecules are 38% off, and 10 of the 11 that are clearly not zero have the right sign. On those 13, BEB on G₀W₀'s levels is off by 22.7%, and misses the limits too. On 7 more (alcohols, oxides of nitrogen and C2H2), which are too few to judge, the two are off by 12.5% and 20.6%, or 16.1% and 19.5% with a rough value for SiMe4.", "The rates, and the cross sections away from the peak, aren't checked.", "On 240 measured photoelectron bands up to 20 eV, of 50 small closed-shell molecules with no metal (matched in order), G₀W₀ is off by a mean of 0.24 eV (1.6%) and at most 1.0 eV, which passes the limit of 3% that was set beforehand. On 58 measured first bands of closed shells, many with heavy atoms, G₀W₀ is off by a mean of 0.15 eV (1.3%) and at most 0.5 eV, which passes the limit of 3% that was set beforehand. Radicals' aren't checked.", "On 16 measured polarisabilities (of hydrides, halides, three metallocenes and OsO4), ωB97M-V is off by a mean of 0.31 Å³ (3.6%), which passes the limit of 6% that was set beforehand, as do its trends. It had no case like this one, so this counts as unchecked."], "vertical_ionisation_energy_eV": {"ωB97M-V": 10.94, "PBE0-D3(BJ)": 10.44, "r²SCAN-D4": 10.2, "B2GP-PLYP-D3(BJ)": 10.93, "CCSD(T)": 10.92}, "Hartree–Fock_orbitals_[binding_eV,kinetic_eV,electrons]": [[11.6, 18.9, 2, "moved to the ionisation energy"], [11.9, 19.1, 4], [11.9, 22.1, 4], [12.7, 16.4, 2], [13.6, 19.6, 4], [16.5, 19.3, 2], [28.2, 21.2, 4], [28.8, 18.6, 2], [34.6, 348.0, 10], [125.7, 166.7, 6], [181.7, 88.5, 2]], "BEB_cross_section_Å²": {"12 eV": 0.198, "15 eV": 2.4, "20 eV": 6.08, "30 eV": 10.4, "50 eV": 13.4, "70 eV": 13.8, "100 eV": 13.0, "200 eV": 9.99, "500 eV": 5.83, "1000 eV": 3.56}, "its_peak": {"eV": 65, "Å²": 13.8}, "BEB_rate_coefficient_for_Maxwellian_electrons_m³_per_s": {"kT = 2 eV": {"value": 3.1e-16, "with_the_methods'_highest_and_lowest_ionisation_energies": [3.1e-16, 3.6e-16]}, "kT = 3 eV": {"value": 2.9e-15, "with_the_methods'_highest_and_lowest_ionisation_energies": [2.9e-15, 3.2e-15]}, "kT = 5 eV": {"value": 2e-14, "with_the_methods'_highest_and_lowest_ionisation_energies": [2e-14, 2.2e-14]}, "kT = 10 eV": {"value": 1e-13, "with_the_methods'_highest_and_lowest_ionisation_energies": [1e-13, 1.1e-13]}}, "on_G₀W₀'s_levels": {"G₀W₀_levels_[binding_eV,kinetic_eV,electrons,make-up]": [[11.0, 19.1, 2, "100% Br 4p"], [11.3, 20.0, 4, "99% Br 4p"], [11.3, 23.7, 4, "99% Br 4p"], [12.1, 16.6, 2, "82% Br 4p"], [12.9, 20.4, 4, "82% Br 4p"], [15.7, 20.6, 2, "56% Br 4p, 31% Ga 4s"], [24.3, 49.5, 4, "78% Br 4s"], [24.8, 48.4, 2, "77% Br 4s"], [28.2, 317.2, 6, "90% Ga 3d"], [28.2, 354.6, 4, "100% Ga 3d"], [107.5, 165.6, 6, "100% Ga 3p", "DFT's"], [158.4, 87.9, 2, "100% Ga 3s", "DFT's"]], "BEB_cross_section_Å²": {"12 eV": 0.469, "15 eV": 3.05, "20 eV": 6.96, "30 eV": 11.5, "50 eV": 14.6, "70 eV": 14.9, "100 eV": 14.0, "200 eV": 10.8, "500 eV": 6.34, "1000 eV": 3.88}, "its_peak": {"eV": 64, "Å²": 14.9}, "BEB_rate_coefficient_for_Maxwellian_electrons_m³_per_s": {"kT = 2 eV": 4e-16, "kT = 3 eV": 3.6e-15, "kT = 5 eV": 2.4e-14, "kT = 10 eV": 1.2e-13}, "agreement": "Its first level, at 10.99 eV, is within 1% of ωB97M-V's vertical ionisation energy without its spin–orbit shift. Its peak is 8% above that on Hartree–Fock's levels, and its rate at kT = 3 eV is 23% above theirs."}, "in_ωB97M-V": {"dipole_moment_D": 0.01, "mean_polarisability_Å³": 13.8}, "atoms_in_ωB97X-D3(BJ)_Å": "Ga 0.000 0.000 0.000; Br 0.597 -1.378 -1.674; Br -0.031 2.225 -0.327; Br -0.569 -0.848 2.004", "run_times": ["ωB97X-D3(BJ) relaxations of a neutral species, with its vibrations, and its single points in four functionals and with spin–orbit coupling, and its ions at that structure, its Hartree–Fock orbitals and its dipole in small fields, in PySCF (4 atoms): 553 s on 4 vCPUs (AMD EPYC).", "ωB97X-D3(BJ) single points of a neutral and its cation, with the neutral's Hartree–Fock orbitals and G0W0 levels, in PySCF (4 atoms): 164 s on 4 vCPUs (AMD EPYC)."]}